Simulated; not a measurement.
{"formula": "Mn2FeNi", "space_group": "I-4m2", "property": "Bader charges", "method": {"name": "r²SCAN, with Bader's analysis of the density", "program": "our DFT code", "known_error": "In our tests on over 100 crystals, our DFT code's and VASP's mean charges of an element differed by 0.01 e in the median, and by about 0.3 e at most, in perchlorates, where our DFT code's match a calculation with all the electrons."}, "notes": ["A Bader charge is not an oxidation state: in a salt it's usually smaller, and in an alloy it also counts how the atoms share the space.", "Our own script averages the atoms' charges, and gives any maximum of the density on a bond between two like atoms of a non-metal or metalloid to those atoms.", "Electrons between the atoms, as in an electride, count as an atom's unless the density has a maximum there.", "The remaining notes are on the crystal's structure and ground state.", "r²SCAN puts the magnetic metals Cr, Fe and Co too low in energy beside many of their compounds, so one that has been made can seem unstable, most of all where that element is among its competing phases.", "r²SCAN can give a metal moments that are too large, or that the real one lacks, and can choose the wrong order.", "r²SCAN's large moments on Mn made several metals' volumes over 5% too large in our tests."], "values": {"mean_charges_e": {"Mn": 0.33, "Fe": -0.05, "Ni": -0.62}, "mean_basin_volumes_Å3": {"Mn": 11.6, "Fe": 12.3, "Ni": 13.3}}, "structure": {"cell": {"a": 3.615, "c": 7.462}, "sites": [["Mn", "2a", 0, 0, 0], ["Mn", "2c", 0, 0.5, 0.25], ["Fe", "2b", 0, 0, 0.5], ["Ni", "2d", 0, 0.5, 0.75]], "relaxed_in": "r²SCAN", "starting_structure": "a calculated one from the Alexandria database"}, "ground_state": {"method": "r²SCAN", "program": "our DFT code", "energy_above_hull_meV_per_atom": 88, "magnetic_order": "ferrimagnetic"}, "run_times": {"this_property": ["Our DFT code, r²SCAN single point with Bader charges (4 atoms, 4,500 k-points, spin-polarised): 2.0 min on 4 vCPUs (AMD EPYC)."]}}